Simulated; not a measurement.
{"material": "amorphous C₅₁H₂₀Si₁₆N₁₃ at 2.572 g/cm³", "family": "covalent amorphous films", "design": {"base": "C", "second": "H", "second_percent": 20, "third": "Si", "third_percent": 16, "fourth": "N", "fourth_percent": 13, "packing": 91}, "nominal_atomic_percent": {"C": 51.0, "H": 20.0, "N": 13.0, "Si": 16.0}, "method": "Learned potentials (NEPs) cooled 6 melts of about 115 atoms (starting temperature 4000 K) at 8.8 to 35 K/ps, at the design's density. Of several coolings of each, the amorphous one of lowest energy was annealed by the learned potential PET-MAD. The amorphous ones were 6 from NEP89. r²SCAN+rVV10 then relaxed each glass's atoms at 0 K. Springs hindered gas molecules from forming while it was hot, and where there is Si they also hinder any O from bonding to C or H. The density is an input. So fast a quench leaves far more dangling bonds than a real film has, and the composition may really crystallise or unmix. VASP then calculated the cells in r²SCAN+rVV10 at one k-point, without spin. A cell counts as relaxed if no force is over 0.15 eV/Å. A learned potential proposes how the ions follow a strain or a field, and directions in which it slides are pinned. That can leave one cell's modulus a fifth too high. The moduli are Voigt's averages, an upper bound. Neighbours are counted within 0.4 Å of the sum of their covalent radii but not across four-membered rings, and their means are over the atoms other than hydrogen. The mean bond length averages each kind of bond's median, and leaves out bonds to hydrogen. The formation energy is from the elements' crystals and molecules, whose runs had their own cutoff and k-meshes, with no correction. The electrons' responses are plain r²SCAN's. The spectrum is of independent electrons on a finer mesh, with the empty bands raised by HSE06's shift. The index is at 633 nm, from ε∞ in a finite field, with that spectrum's dispersion. A defect's absorption can pull a cell's index below √ε∞.", "check_against_measurements": {"summary": "Against measurements on deposited films, at their measured densities, this method's mean error, and its root-mean-square error in a change, were: Young's modulus 15% high and 31% (9 cases, and 4 with no value); index 31% high and 76% (10 cases, and 7 with no value); dielectric constant κ 4% low and 23% (13 cases, and 1 with no value). Over amorphous materials of all sorts, they were 1% high and 2% for 50 bond lengths, and 1% high and 13% for 53 coordination numbers. The index did no better than predicting no change. No formation energy or thermal conductivity was compared.", "properties": {"Young's modulus": {"bar": "missed, with an error in a change of 31%, against a bar of 22% and 143% for predicting no change", "least_change_taken_as_resolved": "37%"}, "dielectric constant κ": {"bar": "missed, with an error in a change of 23%, against a bar of 15% and 40% for predicting no change", "least_change_taken_as_resolved": "27%"}, "mean bond length": {"bar": "missed, with an error in a change of 2.7% among films, against a bar of 2% and 22% for predicting no change", "least_change_taken_as_resolved": "4%"}, "mean coordination number": {"bar": "missed, with an error in a change of 13% (15% among films), against a bar of 10% and 69% for predicting no change", "least_change_taken_as_resolved": "17%"}}, "failed": {"refractive index": "an error in a change of 76%, against a bar of 3.5% and 18% for predicting no change"}}, "caution": "Some of these results are doubtful; see the notes after them.", "density_g_per_cm3": {"mean": 2.572, "standard_error": 0.0, "cells": 6}, "youngs_modulus_gpa": {"mean": 235.893, "standard_error": 5.078, "cells": 6}, "mean_coordination": {"mean": 3.477, "standard_error": 0.023, "cells": 6}, "mean_bond_length_angstrom": {"mean": 1.633, "standard_error": 0.006, "cells": 6}, "formation_energy_ev_per_atom": {"mean": -0.003, "standard_error": 0.015, "cells": 6}, "pressure_gpa": {"mean": 7.488, "standard_error": 0.802, "cells": 6}, "reuss_lower_bound_on_youngs_modulus_gpa": 213.24, "neighbours": {"C": {"C": {"number": 2.561, "median_distance_angstrom": 1.473}, "H": {"number": 0.357, "median_distance_angstrom": 1.091}, "Si": {"number": 0.479, "median_distance_angstrom": 1.879}}, "H": {"C": {"number": 0.913, "median_distance_angstrom": 1.091}, "N": {"number": 0.036, "median_distance_angstrom": 1.017}, "Si": {"number": 0.051, "median_distance_angstrom": 1.464}}, "N": {"C": {"number": 0.033, "median_distance_angstrom": 1.462}, "H": {"number": 0.056, "median_distance_angstrom": 1.017}, "Si": {"number": 2.922, "median_distance_angstrom": 1.727}}, "Si": {"C": {"number": 1.523, "median_distance_angstrom": 1.879}, "H": {"number": 0.063, "median_distance_angstrom": 1.464}, "N": {"number": 2.369, "median_distance_angstrom": 1.727}, "Si": {"number": 0.126, "median_distance_angstrom": 2.596}}}, "notes_on_the_results": {"known_limit": "A later test found that the cells of amorphous C₅₁H₂₀Si₁₆N₁₃ at 2.572 g/cm³ (a packing of 91) have partly unmixed. On average, C is 69% of the atoms in a cell's richer half and 27% in the other, where a random mix would give about 59% and 43%. The means over the cells may therefore depend on their size, and needn't be a uniform film's. ", "remarks": ["Cell 1 gave no response to a field. Its gap in r²SCAN is under 0.25 eV, which is too narrow for a finite field.", "Cell 2 gave no response to a field. The electrons didn't reach self-consistency.", "Cell 3 gave no response to a field. Its ε∞ was very uneven or far too large, as a level in the gap can make it, and is left out.", "Cell 4 gave no response to a field. Its gap in r²SCAN is under 0.25 eV, which is too narrow for a finite field.", "HSE06's highest filled and lowest empty levels at Γ, which may be a defect's, lie 0.66, 0.66, 0.35, 0.56 eV apart in the cells. It puts the six levels on each side of the gap 0.60 eV further apart, on average, than r²SCAN does."]}, "run_times": ["melt and quenches on learned NEPs in LAMMPS, and an anneal on PET-MAD-S 1.6, 6 runs (114 to 116 atoms): 7,680 to 7,791 s each on 4 vCPUs (AMD EPYC).", "r²SCAN+rVV10 relaxation in VASP, 6 runs (114 to 116 atoms): 301 to 735 s each on 16 vCPUs (AMD EPYC, Intel Xeon).", "r²SCAN response to a field in VASP, with no result, 3 runs: 59 to 3,439 s each on 16 vCPUs (AMD EPYC).", "r²SCAN+rVV10 elastic constants in VASP, 6 runs (114 to 116 atoms): 540 to 908 s each on 16 vCPUs (AMD EPYC, Intel Xeon).", "HSE06 levels in VASP, 4 runs (114 to 116 atoms): 82 to 105 s each on 16 vCPUs (AMD EPYC, Intel Xeon).", "r²SCAN optical spectrum in VASP, 4 runs (114 to 116 atoms): 194 to 467 s each on 16 vCPUs (AMD EPYC, Intel Xeon).", "r²SCAN response to a field in VASP (114 atoms): 1,104 s on 16 vCPUs (AMD EPYC).", "r²SCAN+rVV10 force constants in VASP (114 atoms): 446 s on 16 vCPUs (AMD EPYC)."]}